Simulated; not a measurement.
{"formula": "Pb15TiO17", "space_group": "Pmm2", "property": "spin–orbit splittings at the band edges", "method": {"name": "r²SCAN with spin–orbit coupling", "program": "dft", "known_error": "In our tests on 11 semiconductors with no atom heavier than tellurium, r²SCAN's split-off energies were typically 5% under the measured ones (in Carrier and Wei, arXiv:cond-mat/0403409), while its gaps are usually too narrow, and its spin splittings have had only one test against measurement (Sakano et al., arXiv:1205.3005)."}, "notes": ["The bands, and so the gap, were made self-consistent with spin–orbit coupling, with no atom moved.", "But for a few atoms, the crystal's cell is nearly 8 copies of a smaller one. The smaller cell's bands and phonon branches are folded into this one's zone, so a gap may be direct, or a state or mode lie at Γ, only by that folding.", "Coordinates of k are in the reciprocal axes of the conventional cell.", "The remaining notes are on the crystal's structure and ground state.", "The gap in r²SCAN+rVV10 is typically 20 to 30% too narrow, by our tests."], "structure": {"cell": {"a": 3.824, "b": 32.884, "c": 4.895}, "sites": [["Pb", "1a", 0, 0, 0], ["Pb", "2g", 0, 0.1264, 0], ["Pb", "2g", 0, 0.2527, 1], ["Pb", "2g", 0, 0.3792, 0.9961], ["Pb", "2h", 0.5, 0.0632, 0.5201], ["Pb", "2h", 0.5, 0.1896, 0.5202], ["Pb", "2h", 0.5, 0.3159, 0.52], ["Pb", "2h", 0.5, 0.4425, 0.4988], ["Ti", "1b", 0, 0.5, 0.9132], ["O", "1b", 0, 0.5, 0.2666], ["O", "1c", 0.5, 0, 0.7419], ["O", "1d", 0.5, 0.5, 0.7923], ["O", "2g", 0, 0.0632, 0.7782], ["O", "2g", 0, 0.1895, 0.7782], ["O", "2g", 0, 0.3159, 0.7779], ["O", "2g", 0, 0.444, 0.7815], ["O", "2h", 0.5, 0.1264, 0.742], ["O", "2h", 0.5, 0.2528, 0.742], ["O", "2h", 0.5, 0.379, 0.74]], "relaxed_in": "r²SCAN+rVV10", "starting_structure": "a calculated one from the Materials Project"}, "values": {"r²SCAN_gap_without_the_coupling_eV": 1.57, "r²SCAN_gap_with_the_coupling_eV": 1.52, "valence_top_at": "near k = (0.15, 0.46, 0)", "conduction_bottom_at": "near k = (0.49, 0.5, 0)", "valence_spin_splitting_meV": 0, "conduction_spin_splitting_meV": 15, "conduction_spin_splitting_coefficient_α_eV_Å": 0.45}, "ground_state": {"method": "r²SCAN+rVV10", "program": "dft", "energy_above_hull_meV_per_atom": 5, "magnetic_order": "none"}, "notes_on_the_results": {"notes": ["Without the coupling, neither edge is a threefold level that lies clear of the other bands, so no split-off energy is given.", "Spins at the valence edge: the band's two branches lie within 1 meV of each other. The edge is a valley away from the k-points at which time reversal makes them meet, so it has no linear coefficient.", "Spins at the conduction edge: the band's two branches lie 15 meV apart. The edge lies 0.017 Å⁻¹ from the zone-boundary point k = (0.5, 0.5, 0), where time reversal makes them meet, and 4.1 meV lower than the band there. Near that point they part by 2αk, with a linear coefficient α of 0.45 eV Å along [1 0 0], 0.08 along [0 1 0], and next to nothing at right angles to both. The spins keep mostly to one axis, along [0 1 0]. Their component along it makes up 97% of their squared length, with each direction of k weighted by its splitting squared. Rashba's pattern makes up 32% of the spins' squared length, with the same weights."]}, "run_times": {"this_property": ["r²SCAN single point (33 atoms, 24 k-points): 85 s on 4 vCPUs (Intel Xeon Platinum 8175M).", "r²SCAN single point (33 atoms, 64 k-points): 52 s on 16 vCPUs (Intel Xeon).", "r²SCAN single point with band energies (33 atoms, 24 k-points, bands at 47 k-points): 38 s on 16 vCPUs (AMD EPYC).", "r²SCAN single point with band energies, 2 runs (33 atoms, 24 k-points): 61 s (bands at 10 k-points) and 1.9 min (bands at 15 k-points) on 4 vCPUs (Intel Xeon).", "r²SCAN+SOC single point with band energies (33 atoms, 24 k-points, with a search for the band edges over many further k-points): 5.7 min on 16 vCPUs (AMD EPYC).", "Together these used 2.2 vCPU-hours."]}}